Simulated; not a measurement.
{"formula": "KFeHfS3", "space_group": "P2_1/m", "property": "magnetic ground state among collinear orders", "method": {"name": "r²SCAN", "program": "dft", "known_error": "On insulators without a U in our tests, it told rightly whether a magnet has a net moment or is an antiferromagnet in 124 of 135, missed measured ordered moments by 0.4 μB on average, and gave an order to 9 of 22 that really have none. Its competing phases and elements may have used any of our builds. Put on one zero, their energies agreed within 0.13 meV per atom in nine of ten, but about one magnetic run in fifty ended in another state."}, "notes": ["The moments are spins alone, and a site's is that within a sphere whose radius is about 0.4 of its atom's shortest bond.", "The values with spin–orbit coupling rest on a further run, with no atom moved and the spins started along c. All the others leave it out.", "r²SCAN's large moments can open a gap in a chalcogenide or pnictide of Fe, Co or Ni that is really a metal, as FeSe is, though a real gap may also be over twice as wide.", "r²SCAN puts the magnetic metals Cr, Fe and Co too low in energy beside many of their compounds, so this crystal's energy above the hull may be too high."], "caution": "Some of these results are doubtful; see the notes after them.", "values": {"magnetic_order": "antiferromagnetic", "kind_of_order_is_decided_in_this_method": true, "net_moment_μB_per_formula_unit": 0.0, "site_moments_μB": {"Fe": [2.61, -2.61], "Hf": [0.1, -0.1]}, "with_spin_orbit": {"sizes_of_spin_moments_μB": {"Fe": 2.61}}, "without_it_on_the_same_k_points": {"sizes_of_spin_moments_μB": {"Fe": 2.61}}, "list_of_orders": [{"order": "the ground state's order (spins opposed in all of the Fe–Fe pairs at 2.74 Å, all at 8.05 Å and all at 8.08 Å)", "energy_meV_per_magnetic_atom": -137}, {"order": "spins opposed in all of the Fe–Fe pairs at 2.74 Å, all at 8.05 Å and none at 8.08 Å", "energy_meV_per_magnetic_atom": -136}, {"order": "spins opposed in all of the Fe–Fe pairs at 2.74 Å, none at 8.05 Å and none at 8.08 Å", "energy_meV_per_magnetic_atom": -136}, {"order": "spins opposed in half of the Fe–Fe pairs at 2.74 Å, half at 8.05 Å and half at 8.08 Å", "energy_meV_per_magnetic_atom": -125}, {"order": "parallel spins", "energy_meV_per_magnetic_atom": 0}]}, "structure": {"cell": {"a": 8.456, "b": 3.714, "c": 9.185, "beta": 112.38}, "sites": [["K", "2e", 0.2238, 0.25, 0.246], ["Fe", "2e", 0.0928, 0.25, 0.6089], ["Hf", "2e", 0.6899, 0.25, 0.1596], ["S", "2e", 0.1176, 0.25, 0.8678], ["S", "2e", 0.5299, 0.25, 0.8522], ["S", "2e", 0.792, 0.25, 0.4653]], "relaxed_in": "r²SCAN", "starting_structure": "a calculated one from the Alexandria database"}, "ground_state": {"method": "r²SCAN", "program": "dft", "energy_above_hull_meV_per_atom": 23}, "notes_on_the_results": {"notes": ["By their coarse meshes of k-points, the list's energies can be several meV off.", "Spins are opposed in all of the Fe–Fe pairs at 2.74 Å and in none at 3.71 Å. The spins form alternating (101) layers, 2.0 to 2.9 Å apart.", "This is the lowest state found from 18 collinear starts. The list's distances and energies, per Fe, are from rougher runs with fewer k-points, on one structure close to the final one. With the two compared states relaxed and with the full k-points, this state lies 5.9 meV per Fe below parallel spins. The list leaves out further states, from +1.0 up. In the list, the state at 0 is a metal."]}}